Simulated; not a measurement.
{"formula": "MoNi6Cu", "space_group": "P4/mmm", "property": "orbital make-up of the electronic states", "method": {"name": "r²SCAN, with Löwdin's projections of the states", "program": "our DFT code", "known_error": "In our tests on 61 crystals, our DFT code and VASP agreed within 0.05 eV on a centre and 1 point on a share nine times in ten, but another choice of orbitals often changes a share by 10 to 60% of itself, and typically moves a centre by 0.1 eV, or by 0.3 for an early metal's d and 0.7 for a metal's p."}, "notes": ["Our DFT code projects the states on free atoms' orbitals, made orthogonal by Löwdin's method, and our own script averages over energy, so counts and shares are approximate.", "A shell's centre is the mean energy of the middle 80% of its filled states, over all its element's atoms, and its marks are the means around their 10% and 90% points. Its count includes its share of the bonds, so a formally empty shell has one too.", "Energies are from the Fermi level, and states are counted down to −12 eV, or −17 for Mo 4d. A shell may have gaps between its marks, so its centre is a mean and needn't be a level. Weight in a distant band can pull a mark far out, and the centre too.", "Densities of states are of both spins, and are converged to about 5%, except beside narrow peaks and in dips. Those at the Fermi level are averaged over about 0.1 eV, so beside a steep edge they take in its tail.", "The rest of the states lies in shells that aren't named, such as most elements' outer s, or in no orbital, as between the atoms. Most metals' empty p shells aren't projected on, so their neighbours' counts and shares take in part of that weight."], "caution": "The crystal's structure or ground state is in some doubt; see the notes after the results.", "values": {"filled_shells": {"Mo 4d": {"electrons_per_atom": 5.4, "centre_eV": -3.71, "lower_mark_eV": -5.5, "upper_mark_eV": -1.2}, "Ni 3d": {"electrons_per_atom": 8.8, "centre_eV": -2.06, "lower_mark_eV": -4.1, "upper_mark_eV": -0.6}, "Cu 3d": {"electrons_per_atom": 9.8, "centre_eV": -2.73, "lower_mark_eV": -4.2, "upper_mark_eV": -1.0}}, "states_at_the_fermi_level_per_eV_per_atom": 0.68, "mean_states_per_eV_per_atom_in_ranges_from_the_fermi_level": {"−1.5 to 0 eV": 1.86, "−0.3 to 0 eV": 1.11, "0 to 0.3 eV": 0.45, "0 to 1.5 eV": 0.77}, "shares_at_the_fermi_level_percent": {"Ni 3d": 77, "Mo 4d": 10, "Cu 3d": 5, "the rest": 7}, "states_at_the_fermi_level_per_eV_per_atom_of_its_element": {"Mo 4d": 0.57, "Ni 3d": 0.7, "Cu 3d": 0.28}}, "structure": {"cell": {"a": 3.569, "c": 6.973}, "sites": [["Mo", "1a", 0, 0, 0], ["Ni", "1c", 0.5, 0.5, 0], ["Ni", "1d", 0.5, 0.5, 0.5], ["Ni", "4i", 0, 0.5, 0.2516], ["Cu", "1b", 0, 0, 0.5]], "relaxed_in": "r²SCAN", "starting_structure": "a calculated one from the Alexandria database"}, "ground_state": {"method": "r²SCAN", "program": "our DFT code", "energy_above_hull_meV_per_atom": 20, "magnetic_order": "ferromagnetic", "kind_of_order_is_decided_in_this_method": false}, "notes_on_the_results": {"notes": ["Within 1.5 eV of the Fermi level the density of states, per eV and atom and averaged over about 0.1 eV, is highest (2.36) at −1.30 eV. Within 1.5 eV of the Fermi level it is lowest (0.39) at +0.20 eV.", "The remaining notes are on the crystal's structure and ground state.", "The magnetic order is undecided, since the lowest states are too close to rank with confidence. DFT often gives a metal weak moments that the real one lacks, so this one's may not be real."]}, "run_times": {"this_property": ["Our DFT code, r²SCAN single point with density of states (8 atoms, 500 k-points, 3,240-point k-mesh for the density of states, spin-polarised): 39 s on 16 vCPUs (AMD EPYC)."]}}